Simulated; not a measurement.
{"formula": "Rb2NpF6", "space_group": "P-31m", "property": "effective masses", "method": {"name": "r²SCAN without spin–orbit coupling or phonons, as the bare bands' conductivity masses, averaged over each edge's carriers at 300 K", "program": "The DFT code and BoltzTraP2 26.3.1"}, "notes": ["A carrier's mass is the harmonic mean over directions.", "The distance to the next band is the least at one k-point, among the states within 0.1 eV of the edge.", "A density-of-states mass is that of one band with both spins which would hold as many carriers.", "The moments are held in their order, which a real crystal may have lost at 300 K. Another order, even of nearly the same energy, can halve or double a heavy mass.", "Values are capped at 50 mₑ. A heavier mass is only rough, and the interpolation's noise can make it far too light.", "In reality an actinide's 5f bands are much changed by spin–orbit coupling and by correlation, which are left out, so the figures for any edge that is made of them are only a rough guide.", "The remaining notes are on the crystal's structure and ground state.", "A partly filled 5f shell has several states in r²SCAN, and a calculation can end in one that is up to 0.1 eV per atom above the lowest, with another gap and another ranking of the magnetic orders.", "The ground state's moments on neptunium are the spins alone, without the orbital moments that spin–orbit coupling brings. The real moments on neptunium, and their order, may be quite different, or they may vanish.", "r²SCAN puts the filled 5f levels of neptunium too high and the empty ones too low, so the real gap may be much wider than r²SCAN's, as it was by 1.5 to 2 eV in our tests of three dioxides.", "r²SCAN can choose the wrong magnetic order, or give one to a crystal that really has none."], "caution": "Some of these results are doubtful; see the notes after them.", "values": {"electron_mass_mₑ": "over 50", "electron_masses_by_direction_mₑ": {"in the ab plane": "over 50", "along c": "over 50"}, "electron_density_of_states_mass_mₑ": 26, "effective_density_of_conduction_states_at_300_K_per_cm3": 3.3e+21, "conduction_bottom_at": "L", "distance_to_the_next_conduction_band_of_its_spin_eV": 0.22, "distance_to_the_conduction_bottom_of_the_other_spin_eV": 0.23, "hole_mass_mₑ": "over 50", "hole_masses_by_direction_mₑ": {"in the ab plane": "over 50", "along c": "over 50"}, "hole_density_of_states_mass_mₑ": 34, "effective_density_of_valence_states_at_300_K_per_cm3": 5e+21, "valence_top_at": "A", "distance_to_the_next_valence_band_of_its_spin_eV": 0.02, "distance_to_the_valence_top_of_the_other_spin_eV": "over 3"}, "structure": {"cell": {"a": 6.62, "c": 5.194}, "sites": [["Rb", "2c", "1/3", "2/3", 0], ["Np", "1b", 0, 0, 0.5], ["F", "6k", 0.2727, 0, 0.2662]], "relaxed_in": "r²SCAN", "starting_structure": "a calculated one from the Alexandria database"}, "ground_state": {"method": "r²SCAN", "program": "dft", "energy_above_hull_meV_per_atom": 49, "magnetic_order": "ferromagnetic", "kind_of_order_is_decided_in_this_method": false}, "notes_on_the_results": {"notes": ["The conduction band comes within 0.02 eV of its bottom at A too.", "Electrons, whose edge lies at L: 4000 mₑ in the ab plane and 120 along c, with a harmonic mean of 330. Their band comes within 0.02 eV of that edge at A, where the gap counts as direct. Their density-of-states mass, that of one band with both spins which would hold as many carriers as all their valleys do, is 25.7 mₑ. At the edge's own wavevector, the next band of its spin lies 0.24 eV higher. Among the states within 0.1 eV of the edge, that vertical distance falls to about 0.22 eV. The other spin's edge lies about 0.23 eV higher.", "Holes, whose edge lies at A: 1100 mₑ in the ab plane and 440 along c, with a harmonic mean of 720. Their density-of-states mass, that of one band with both spins which would hold as many carriers as all their valleys do, is 34.2 mₑ. At the edge's own wavevector, the next band of its spin lies 0.03 eV lower. Among the states within 0.1 eV of the edge, that vertical distance falls to about 0.02 eV. The other spin's edge lies about 3.37 eV lower.", "The gap of these bands, 2.04 eV, is well under HSE06's, 4.21, so their edges may be other states than the real ones, or have other shapes.", "The remaining notes are on the crystal's structure and ground state.", "The crystal lies 49 meV per atom above another structure of this formula, one built by analogy with a form of Rb₂UF₆, in space group Cmcm.", "The magnetic order is undecided, since the lowest states are too close to rank with confidence."], "on_the_method": {"known_error": "We have no test on magnets or on bands as narrow as its electrons' and holes', whose masses depend strongly on the functional, and whose real carriers often hop as small polarons."}}, "run_times": {"this_property": ["r²SCAN single point with band energies, 5 runs (9 atoms, 192 k-points, spin-polarised): from 28 s (bands at 84 k-points) to 74 s (bands at 320 k-points) on 16 vCPUs, summing to 4.2 min.", "BoltzTraP2, band interpolation and Boltzmann transport (9 atoms, 8 bands, 84 irreducible k-points): 6 s on 4 vCPUs (AMD EPYC).", "Together these used 67 vCPU-minutes."]}}